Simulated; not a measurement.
{"formula": "MnCr2TiO6", "space_group": "R3", "property": "electronic permittivity and Born charges", "method": {"name": "HSE06 perturbation theory, with the ions held, on the structure from r²SCAN+U (U = 1.7 eV on Mn, 1 eV on Cr and 1.4 eV on Ti), in its magnetic order", "program": "dft", "known_error": "In our tests of HSE06 on 15 magnetic insulators, beside four in which it gave no value or didn't finish, the electronic permittivity was typically 6% from the measured one, and no crystal's mean error was much over 10%, except in two compounds of Eu, whose values were 20 and 51% too high."}, "notes": ["The indices and the reflectance, at normal incidence, hold well below the gap and above the vibrations, and the polarisability is by Clausius and Mossotti's relation. A single permittivity is a mean over directions, and the single index and the reflectance follow from the mean electronic permittivity. The principal indices are listed lowest first, and the birefringence is their spread.", "Tensors have x along a and y in the plane of a and b, and a Born tensor is that of the atom at its site's listed position, with a row for each direction of the field. An element's sites are numbered in the structure's order.", "The structure's stability wasn't tested in HSE06.", "The remaining notes are on the crystal's structure and ground state.", "In our tests on oxides, the gap in r²SCAN with a U missed measured ones by 0.5 eV on average, and was about as often too wide as too narrow.", "r²SCAN+U can choose the wrong magnetic order, or give one to a crystal that really has none."], "structure": {"cell": {"a": 5.076, "c": 13.759}, "sites": [["Mn", "3a", 0, 0, 0], ["Cr", "3a", 0, 0, 0.2106], ["Cr", "3a", 0, 0, 0.7111], ["Ti", "3a", 0, 0, 0.5091], ["O", "9b", -0.0028, 0.3162, 0.1197], ["O", "9b", 0.0574, 0.6954, 0.2798]], "relaxed_in": "r²SCAN+U (U = 1.7 eV on Mn, 1 eV on Cr and 1.4 eV on Ti)", "starting_structure": "a calculated one from the Alexandria database"}, "values": {"electronic_permittivity": 5.29, "refractive_index": 2.3, "principal_refractive_indices": [2.271, 2.314, 2.314], "birefringence": 0.042, "reflectance_below_the_gap": 0.155, "electronic_polarisability_Å3_per_formula_unit": 14.4, "electronic_permittivity_tensor": [[5.35, 0, 0], [0, 5.35, 0], [0, 0, 5.16]], "born_charges_e": [{"site": "Mn", "mean": 2.5, "tensor": [[2.56, 0.19, 0], [-0.19, 2.56, 0], [0, 0, 2.38]]}, {"site": "Cr1", "mean": 3.25, "tensor": [[3.55, -0.12, 0], [0.12, 3.55, 0], [0, 0, 2.65]]}, {"site": "Cr2", "mean": 3.45, "tensor": [[3.11, -0.01, 0], [0.01, 3.11, 0], [0, 0, 4.11]]}, {"site": "Ti", "mean": 5.15, "tensor": [[5.45, -0.07, 0], [0.07, 5.45, 0], [0, 0, 4.55]]}, {"site": "O1", "mean": -2.47, "tensor": [[-2.24, -0.27, -0.9], [-0.28, -2.95, -0.39], [-1.06, -0.48, -2.21]]}, {"site": "O2", "mean": -2.31, "tensor": [[-2.75, 0.39, -0.15], [0.39, -1.84, 0.53], [-0.12, 0.6, -2.36]]}]}, "ground_state": {"method": "r²SCAN+U", "program": "dft", "energy_above_hull_meV_per_atom": 48, "magnetic_order": "ferrimagnetic"}, "run_times": {"this_property": ["HSE06 single point (10 atoms, 50 k-points, spin-polarised): 14 s on 16 vCPUs (AMD EPYC).", "HSE06 DFPT permittivity and Born charges with their ground state (10 atoms, 50 k-points, further k-points of its own for the field's response, spin-polarised): 86 s on 16 vCPUs (AMD EPYC).", "Together these used 27 vCPU-minutes."]}}